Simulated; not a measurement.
{"property": "capture of carriers at a defect's level", "host": "α-Al₂O₃", "formula": "Al2O3", "space_group": "R-3c", "defect": "S on a site of O", "symbol": "S_O", "level": "(+5/+4)", "series": ["Capture at the levels of S_O in α-Al₂O₃", "Capture at the (+5/+4) level of S_O in α-Al₂O₃, alone and with a neighbouring defect", "Capture at the (+5/+4) level of defects on a site of O in α-Al₂O₃", "Capture at the (+5/+4) level of S on an anion's site, in several hosts"], "method": "Every value is calculated by DFT, and not measured, in our plane-wave PAW DFT code. Each is under its method's name: the screened hybrid HSE06; DD-r²SCAN, which is r²SCAN with a share of 1/ε∞ = 0.322 of unscreened exact exchange; the middle-range hybrid HISS; or plain r²SCAN, whose gap is too narrow. The cell has 190 sites, on r²SCAN's lattice, with one mean-value k-point and smooth cutoffs centred on 510 eV (HSE06 and HISS) and 540 eV (DD-r²SCAN and r²SCAN). Each charge's start came from a search of many sites, shapes and spins in r²SCAN and HSE06. HSE06 relaxed those starts. To find two states that a downhill path joins, one charge's structure is then given the other charge and relaxed. Each method relaxed both states at those spins, and followed each along the line through the minima, with closed shells kept unpolarised. Lower electronic states were searched for at both minima's structures, and not at the other points. The points take a looser SCF tolerance than the default, which moved a test's energy by under 0.2 meV. Where the carrier leaves its orbital on the defect, the difference of the two curves is extended as a straight line. Levels have Kumagai and Oba's correction (Phys. Rev. B 89, 195205), and count from that method's own band edges. The ions beyond the cell are added, as a second vibration that a point charge displaces, to the relaxation energies, Huang–Rhys factors, light, barriers and cross-sections. Cross-sections follow Alkauskas, Yan and Van de Walle (Phys. Rev. B 90, 075202), on each method's anharmonic curves. All take HSE06's electron–phonon coupling with the bands within 26 meV of the edge, uncorrected for the cell's charge, and a point charge's Sommerfeld factor at HSE06's harmonic mean mass. That analysis is by our own code. There is no spin–orbit coupling, dispersion term, vibrational entropy or narrowing of the gap by vibrations.", "lab_check": {"result": "This kind missed most of the marks that were set before it was compared with measurements. Only its levels passed. The figures are HSE06's, mostly for Si, Ge and GaN, and no gate oxide or silicon nitride was checked.", "levels": "Passed in HSE06 and DD-r²SCAN, and missed in the other two. 55 of 57 were found, and missed by 0.13 eV on average (10% of the gap), and by up to 0.67. DD-r²SCAN's missed by 0.13, HISS's by 0.18 and r²SCAN's by 0.28. Differences within a host missed by 0.14 eV, which is 90% of their mean size, though those over 0.2 eV had the right sign in 93% of pairs. The only three in oxides (Ga₂O₃ and ZnO) were all about 0.4 eV too shallow (34 to 71% of their depth). HSE06's gaps of GaN and AlN are 8% too narrow, and the other hybrids' 5 to 16% too wide. Oxides' gaps may be further off.", "relaxation_energies": "Missed. 20 were too large by 0.17 eV on average (53% of the measured mean), as an offset and not a factor, and the other hybrids' were larger still. In GaN about 0.07 eV of that comes from how the measured ones are defined. Changes within a host were good to 28%, and those over 0.1 eV had the right sign in 96% of pairs. Ten phonon energies were 37% too low, largely as they leave out the ions beyond the cell.", "light": "Missed. All 16 energies were too low, by 0.45 eV on average (17%; DD-r²SCAN's missed by 12% and HISS's by 11%) and by up to 1.3 in ZnO, though changes over 0.2 eV within a host all had the right sign. Ten widths in GaN were within 11% on average, but their order was unreliable.", "cross_sections": "Missed badly. 30 of 44 got a value. The 16 that release under three times their relaxation energy were off by a median factor of 10, and by up to 10⁵. The other 14 were off by a median factor of about 6,000, and by up to 10¹⁰ or more, nearly all too low, as were all 7 at attractive centres.", "barriers": "Missed. The cross-sections' own had a value for only 11, which missed by 0.02 eV on average, or as much as their size. Of the 16 classical barriers on the curves, 8 were under 0.1 eV, and the rest were 0.12 to 2.3 eV. So a high barrier or a small cross-section here doesn't show that the real capture is slow."}, "known_error": "A random sample, of 69 levels of 25 defects, was repeated in HSE06 in a cell about twice as large, at one k-point. In gaps over 2 eV the levels moved by 0.3% of the gap on average, the relaxation energies by 1.5% of their mean and the barriers by 5% of theirs. In narrower gaps those were 1.3%, 7% and 27%, the last mostly in a few cases. Cross-sections typically moved under twofold, but at worst by over 10⁵ (in Ge). By the later, fuller set of those repeats, about one in nine distances between the minima, and one in seven Huang–Rhys factors, moved by 10% or more. Searching 26 crossings in all coordinates changed their barriers by about 20% of their mean, and lowered 5 by over 0.1 eV. In a small cell, VASP's HSE06 repeated 172 sums of the two relaxation energies to 0.3% of their mean in the wider gaps, and to 0.5% in the narrower. In one more it ended in another electronic state, and was 55% higher. A barrier that rests on an extended curve is rough. Searching 47 defects again, with three times the random moves, found a state that was over 0.1 eV lower at 5 of their 154 stable charges (3%), all in oxides.", "definitions": "Q is the mass-weighted distance along the straight line from the higher charge's minimum (x = 0) to the lower's (x = 1). A charge's relaxation energy is its energy at the other's structure above its own minimum. Its phonon energy is from the cell's curvature along Q about that minimum, and its Huang–Rhys factor counts the phonons in its relaxation. A barrier on the curves is the least classical energy at which the two states meet, with the carrier at its band's edge. Tunnelling or a crossing off the line can make a real activation energy far lower, and a repulsive centre's field adds to it. Marcus's is (released − λ)²/4λ, for the mean relaxation energy λ, where the two are within twofold. A capture is inverted if it releases more than the final charge's relaxation energy. Light's energies are vertical ones, between the level and that band's edge. They're given where they lie in the gap and both charges keep the carrier on the defect, and don't show that it glows. A width is at half height, for a Gaussian. It takes one vibration along the line for all those in the cell, and so is narrower than they would give wherever soft and stiff ones both take part. A cross-section is for direct capture by many phonons alone, into one final structure, and is the coefficient over √(3kT/m), with the density-of-states mass. It leaves out capture through excited or hydrogen-like states, other vibrations, Auger capture and light, so a real one can be far larger. The carrier is taken to be in its band, though many oxides trap holes by themselves. A host's atom between the sites, with an empty site beside it, has sometimes just swung aside by about 1 Å, with its bonds whole. A small v is a vacancy.", "notes_with_values_in_HSE06_unless_they_name_another_method": ["Some of these results are doubtful; see the notes after them."], "band_gap_eV": {"HSE06": 8.11, "DD-r²SCAN": 10.15, "HISS": 9.45, "r²SCAN": 7.15}, "level_above_valence_band_eV": {"HSE06": 1.02, "DD-r²SCAN": 2.07, "HISS": 1.59, "r²SCAN": 0.35}, "distance_between_the_minima_u½Å": {"HSE06": 2.24, "DD-r²SCAN": 2.24, "HISS": 2.25, "r²SCAN": 2.22}, "longest_move_of_an_atom_Å": {"HSE06": 0.28, "DD-r²SCAN": 0.27, "HISS": 0.27, "r²SCAN": 0.28}, "part_of_each_relaxation_energy_from_ions_beyond_the_cell_eV": 0.39, "states": [{"charge": 5, "net_spin_μB": 1, "structure_in_HSE06": "One Al lies between the sites, with 6 O at 1.81 to 2.04 Å. One S lies between the sites, with 2 O at 1.52 Å. One Al lies between the sites, with 6 O at 1.81 to 2.04 Å. A 4-fold site of O is empty, 3.19 Å from the Al, 1.35 Å from the S and 3.20 Å from the Al. A 6-fold site of Al is empty, 4.17 Å from the Al, 1.33 Å from the S and 1.52 Å from the Al. A 6-fold site of Al is empty, 1.52 Å from the Al, 1.32 Å from the S and 4.17 Å from the Al.", "relaxation_energy_eV": {"HSE06": 1.48, "DD-r²SCAN": 1.64, "HISS": 1.65, "r²SCAN": 1.34}, "phonon_energy_meV": {"HSE06": 40, "DD-r²SCAN": 43, "HISS": 43, "r²SCAN": 39}, "Huang_Rhys_factor": {"HSE06": 31.0, "DD-r²SCAN": 33.0, "HISS": 33.0, "r²SCAN": 28.0}}, {"charge": 4, "net_spin_μB": 0, "structure_in_HSE06": "One Al lies between the sites, with 6 O at 1.80 to 2.21 Å and 1 S at 2.37 Å. One S lies between the sites, with 2 O at 1.59 to 1.60 Å and 1 Al at 2.37 Å. One Al lies between the sites, with 6 O at 1.80 to 2.08 Å. A 4-fold site of O is empty, 3.02 Å from the Al, 1.34 Å from the S and 3.17 Å from the Al. A 6-fold site of Al is empty, 3.98 Å from the Al, 1.62 Å from the S and 1.49 Å from the Al. A 6-fold site of Al is empty, 1.33 Å from the Al, 1.05 Å from the S and 4.14 Å from the Al.", "relaxation_energy_eV": {"HSE06": 1.49, "DD-r²SCAN": 1.57, "HISS": 1.57, "r²SCAN": 1.43}, "phonon_energy_meV": {"HSE06": 54, "DD-r²SCAN": 56, "HISS": 56, "r²SCAN": 54}, "Huang_Rhys_factor": {"HSE06": 24.0, "DD-r²SCAN": 25.0, "HISS": 25.0, "r²SCAN": 23.0}}], "electron_capture": {"reaction": "S_O(+5) + e⁻ → S_O(+4)", "centre": "attractive", "energy_released_eV": {"HSE06": 7.1, "DD-r²SCAN": 8.08, "HISS": 7.86, "r²SCAN": 6.8}, "barrier_on_the_curves_eV": {"HSE06": "not found, as the level stops moving", "DD-r²SCAN": "not found, as the level stops moving", "HISS": "not found, as the level stops moving", "r²SCAN": "not found, as the level stops moving"}, "Marcus's_barrier_eV": {"HSE06": "over 2.5", "DD-r²SCAN": "over 2.5", "HISS": "over 2.5", "r²SCAN": "over 2.5"}, "emitted_light_eV": {"HSE06": 5.61, "DD-r²SCAN": 6.51, "HISS": 6.28, "r²SCAN": 5.37}, "its_width_at_0_K_eV": {"HSE06": 0.63, "DD-r²SCAN": 0.64, "HISS": 0.64, "r²SCAN": 0.62}, "absorbed_light_that_frees_the_carrier_eV": {"DD-r²SCAN": 9.72}, "no_cross_section": "The curves give none."}, "hole_capture": {"reaction": "S_O(+4) + h⁺ → S_O(+5)", "centre": "repulsive", "energy_released_eV": {"HSE06": 1.02, "DD-r²SCAN": 2.07, "HISS": 1.59, "r²SCAN": 0.35}, "barrier_on_the_curves_eV": {"HSE06": 0.04, "DD-r²SCAN": 0.03, "HISS": 0.0}, "Marcus's_barrier_eV": {"HSE06": 0.04, "DD-r²SCAN": 0.03, "HISS": 0.0, "r²SCAN": 0.2}, "emitted_light_eV": {"DD-r²SCAN": 0.42}, "absorbed_light_that_frees_the_carrier_eV": {"HSE06": 2.51, "DD-r²SCAN": 3.64, "HISS": 3.16, "r²SCAN": 1.78}, "doubts_on_the_cross_section": "A point charge overstates the repulsion of so heavy or weakly screened a carrier.", "direct_multiphonon_cross_section_at_300_K_cm²": {"HSE06": "under 1e-24", "DD-r²SCAN": "under 1e-24", "HISS": "under 1e-24", "r²SCAN": "under 1e-24"}, "in_HSE06": {"coupling_eV_per_u½Å": 0.0037, "coupling_taken_at": "S_O(+5)", "Sommerfeld_factor_at_300_K": 6.4e-10}}, "agreement_between_methods": {"the_level_lies": {"in the gap's lower half": "HSE06, DD-r²SCAN, HISS and r²SCAN"}, "the_electron's_capture_is": {"inverted": "HSE06, DD-r²SCAN, HISS and r²SCAN"}, "the_hole's_capture_is": {"not inverted": "HSE06, HISS and r²SCAN", "inverted": "DD-r²SCAN"}, "range_of_λ_among_the_hybrids_as_percent_of_its_mean": 8}, "atoms_in_HSE06": {"orbital_that_takes_the_carrier": "By Löwdin's projections at x = 0.5 and one k-point, which can make like atoms differ, it has 54% on S1 (mostly p), 14% on O2 (mostly p) and 12% on O1 (mostly p), and 0% on the half of the atoms that is furthest from the defect.", "bonds_and_near_distances_that_change_most_Å_from_+5_to_+4": ["Al2–S1 2.843 → 2.373", "Al2–O12 2.040 → 2.215", "Al2–O10 2.031 → 2.184", "Al2–O11 2.035 → 2.165", "Al4–O6 2.016 → 1.936", "O1–Al3 1.989 → 1.911"], "columns": "atom | place at x = 0, in Å from the defect's middle | move to x = 1, in Å | moments at x = 0 and 1, in μB | Bader charges likewise", "nearest_atoms": ["S1 | 0.08 -0.14 0.00 | -0.01 0.04 0.28 | 0.50 0.00 | 1.86 1.15", "Al1 | 0.12 -0.23 -2.85 | 0.00 0.00 0.03 | 0.01 0.00 | 2.58 2.58", "Al2 | 0.13 -0.22 2.85 | 0.00 0.02 -0.19 | 0.02 0.00 | 2.58 2.57", "O1 | 1.59 -0.28 -0.03 | 0.01 0.00 -0.04 | 0.14 0.00 | -1.45 -1.47", "O2 | -0.56 -1.52 0.02 | -0.08 0.02 -0.06 | 0.14 0.00 | -1.45 -1.47", "O3 | 1.05 -1.64 2.20 | 0.03 -0.04 0.03 | 0.00 0.00 | -1.71 -1.71", "O4 | 0.89 -1.73 -2.20 | 0.00 -0.01 -0.02 | 0.00 0.00 | -1.71 -1.72", "O5 | 1.03 1.19 -2.19 | 0.01 0.00 -0.02 | 0.02 0.00 | -1.71 -1.72", "O6 | -1.55 -0.30 2.18 | -0.07 -0.03 0.05 | 0.03 0.00 | -1.71 -1.71", "O7 | -1.57 -0.13 -2.19 | 0.00 0.00 -0.02 | 0.03 0.00 | -1.71 -1.72", "O8 | 0.90 1.30 2.19 | 0.04 0.07 0.04 | 0.03 0.00 | -1.71 -1.71", "O9 | -0.69 -1.50 -4.21 | 0.00 0.00 -0.01 | 0.00 0.00 | -1.73 -1.73", "O10 | 1.64 -0.15 4.20 | 0.02 0.01 0.00 | 0.00 0.00 | -1.73 -1.73", "O11 | -0.68 1.06 4.21 | -0.02 0.01 -0.01 | 0.00 0.00 | -1.73 -1.73", "O12 | -0.57 -1.56 4.21 | -0.01 -0.04 0.01 | 0.00 0.00 | -1.73 -1.73", "Al3 | 2.55 1.22 -0.93 | -0.04 -0.04 0.01 | 0.01 0.00 | 2.60 2.60", "Al4 | -2.33 -1.60 3.52 | 0.00 0.00 0.00 | 0.00 0.00 | 2.59 2.59"]}, "curves_in_HSE06": {"columns": "x | Q in u½Å | the cell's energy in eV above its own minimum, of S_O(+5) | of S_O(+4). Brackets mark a point that the curve leaves out, as one charge's electrons are changing their state there or before it, and a dash one that wasn't obtained.", "points": ["-1.50 | -3.36 | 2.635 | (4.825)", "-1.15 | -2.58 | 1.438 | 3.519", "-0.79 | -1.77 | 0.628 | 2.549", "-0.38 | -0.86 | 0.138 | 1.741", "0.00 | 0.00 | 0.000 | 1.095", "0.25 | 0.56 | 0.060 | 0.700", "0.50 | 1.12 | 0.246 | 0.353", "0.75 | 1.68 | 0.579 | 0.099", "1.00 | 2.24 | 1.081 | 0.000", "1.31 | 2.93 | 1.964 | 0.189", "1.53 | 3.44 | (2.817) | 0.633", "1.76 | 3.95 | (3.755) | 1.437", "1.99 | 4.45 | – | 2.647"]}, "host_crystal": {"primitive_cell_Å": ["-4.7596 0.0000 0.0000", "2.3798 -4.1219 0.0000", "-2.3798 1.3740 4.3321"], "supercell_matrix": [[-2, -3, -1], [0, 2, -1], [3, 0, -1]], "nearest_image_Å": 12.7, "means_over_directions_in_r²SCAN": {"optical_permittivity": 3.1, "static_permittivity": 10.1, "mean_longitudinal_optical_phonon_meV": 108}, "masses_of_one_band_and_valley_in_HSE06": {"electron": {"density_of_states": 0.38, "harmonic_mean": 0.38}, "hole": {"density_of_states": 2.1, "harmonic_mean": 0.9}}}, "notes_on_the_results": {"notes_with_values_in_HSE06_unless_they_name_another_method": ["In S_O(+5), S has left its site.", "In S_O(+4), S has left its site.", "In HSE06, DD-r²SCAN, HISS and r²SCAN the charge correction of S_O(+5) is large or fits poorly, so the level is less sure.", "In HSE06, DD-r²SCAN, HISS and r²SCAN the charge correction of S_O(+4) is large or fits poorly, so the level is less sure.", "In HSE06, DD-r²SCAN, HISS and r²SCAN the level stops moving along the line before it reaches the conduction band. An excited state, which an extended curve may follow, or other motions could still take it there, so this doesn't show that electrons are captured slowly."]}, "run_times": ["HSE06 relaxation and search for lower electronic states in our DFT code, 3 runs (190 atoms): 16 to 19 s each on one H200.", "HSE06 in our DFT code: both charges' relaxations, the points of both curves, and the searches for lower electronic states (190 atoms): 127 s on one H200.", "HSE06 relaxation of the perfect supercell, and band edges in the primitive cell, in our DFT code (190 atoms): 22 s on one H200.", "HSE06 electron–phonon couplings with the band edges in our DFT code (190 atoms): 89 s on one H200.", "DD-r²SCAN in our DFT code: both charges' relaxations, the points of both curves, and the searches for lower electronic states (190 atoms): 164 s on one H200.", "DD-r²SCAN relaxation of the perfect supercell, and band edges in the primitive cell, in our DFT code (190 atoms): 14 s on one H200.", "HISS in our DFT code: both charges' relaxations, the points of both curves, and the searches for lower electronic states (190 atoms): 184 s on one H200.", "HISS relaxation of the perfect supercell, and band edges in the primitive cell, in our DFT code (190 atoms): 28 s on one H200.", "r²SCAN in our DFT code: both charges' relaxations, the points of both curves, and the searches for lower electronic states (190 atoms): 387 s on 32 vCPUs (AMD EPYC).", "r²SCAN relaxation of the perfect supercell, and band edges in the primitive cell, in our DFT code (190 atoms): 12 s on 32 vCPUs (AMD EPYC)."]}